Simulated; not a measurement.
{"property": "capture of carriers at a defect's level", "host": "α-Al₂O₃", "formula": "Al2O3", "space_group": "R-3c", "defect": "C on a site of Al next to Ge on a site of Al", "symbol": "C_Al–Ge_Al", "level": "(-2/-3)", "series": ["Capture at the levels of C_Al–Ge_Al in α-Al₂O₃", "Capture at the (-2/-3) level of C_Al in α-Al₂O₃, alone and with a neighbouring defect", "Capture at the (-2/-3) level of Ge_Al in α-Al₂O₃, alone and with a neighbouring defect"], "method": "Every value is calculated by DFT, and not measured, in our plane-wave PAW DFT code. Each is under its method's name: the screened hybrid HSE06; DD-r²SCAN, which is r²SCAN with a share of 1/ε∞ = 0.322 of unscreened exact exchange; the middle-range hybrid HISS; or plain r²SCAN, whose gap is too narrow. The cell has 190 sites, on r²SCAN's lattice, with one mean-value k-point and smooth cutoffs centred on 510 eV (HSE06 and HISS) and 540 eV (DD-r²SCAN and r²SCAN). Each charge's start came from a search of many sites, shapes and spins in r²SCAN and HSE06, on an earlier build. HSE06 relaxed those starts. To find two states that a downhill path joins, one charge's structure is then given the other charge and relaxed. Each method relaxed both states at those spins, and followed each along the line through the minima, with closed shells kept unpolarised. Lower electronic states were searched for at both minima's structures, and not at the other points. The points take a looser SCF tolerance than the default, which moved a test's energy by under 0.2 meV. Where the carrier leaves its orbital on the defect, the difference of the two curves is extended as a straight line. Levels have Kumagai and Oba's correction (Phys. Rev. B 89, 195205), and count from that method's own band edges. The ions beyond the cell are added, as a second vibration that a point charge displaces, to the relaxation energies, Huang–Rhys factors, light, barriers and cross-sections. Cross-sections follow Alkauskas, Yan and Van de Walle (Phys. Rev. B 90, 075202), on each method's anharmonic curves. All take HSE06's electron–phonon coupling with the bands within 26 meV of the edge, uncorrected for the cell's charge, and a point charge's Sommerfeld factor at HSE06's harmonic mean mass. That analysis is by our own code. There is no spin–orbit coupling, dispersion term, vibrational entropy or narrowing of the gap by vibrations.", "lab_check": {"result": "This kind missed most of the marks that were set before it was compared with measurements. Only its levels passed. The figures are HSE06's, mostly for Si, Ge and GaN, and no gate oxide or silicon nitride was checked.", "levels": "Passed in HSE06 and DD-r²SCAN, and missed in the other two. 55 of 57 were found, and missed by 0.13 eV on average (10% of the gap), and by up to 0.67. DD-r²SCAN's missed by 0.13, HISS's by 0.18 and r²SCAN's by 0.28. Differences within a host missed by 0.14 eV, which is 90% of their mean size, though those over 0.2 eV had the right sign in 93% of pairs. The only three in oxides (Ga₂O₃ and ZnO) were all about 0.4 eV too shallow (34 to 71% of their depth). HSE06's gaps of GaN and AlN are 8% too narrow, and the other hybrids' 5 to 16% too wide. Oxides' gaps may be further off.", "relaxation_energies": "Missed. 20 were too large by 0.17 eV on average (53% of the measured mean), as an offset and not a factor, and the other hybrids' were larger still. In GaN about 0.07 eV of that comes from how the measured ones are defined. Changes within a host were good to 28%, and those over 0.1 eV had the right sign in 96% of pairs. Ten phonon energies were 37% too low, largely as they leave out the ions beyond the cell.", "light": "Missed. All 16 energies were too low, by 0.45 eV on average (17%; DD-r²SCAN's missed by 12% and HISS's by 11%) and by up to 1.3 in ZnO, though changes over 0.2 eV within a host all had the right sign. Ten widths in GaN were within 11% on average, but their order was unreliable.", "cross_sections": "Missed badly. 30 of 44 got a value. The 16 that release under three times their relaxation energy were off by a median factor of 10, and by up to 10⁵. The other 14 were off by a median factor of about 6,000, and by up to 10¹⁰ or more, nearly all too low, as were all 7 at attractive centres.", "barriers": "Missed. The cross-sections' own had a value for only 11, which missed by 0.02 eV on average, or as much as their size. Of the 16 classical barriers on the curves, 8 were under 0.1 eV, and the rest were 0.12 to 2.3 eV. So a high barrier or a small cross-section here doesn't show that the real capture is slow."}, "known_error": "A random sample, of 69 levels of 25 defects, was repeated in HSE06 in a cell about twice as large, at one k-point. In gaps over 2 eV the levels moved by 0.3% of the gap on average, the relaxation energies by 1.5% of their mean and the barriers by 5% of theirs. In narrower gaps those were 1.3%, 7% and 27%, the last mostly in a few cases. Cross-sections typically moved under twofold, but at worst by over 10⁵ (in Ge). By the later, fuller set of those repeats, about one in nine distances between the minima, and one in seven Huang–Rhys factors, moved by 10% or more. Searching 26 crossings in all coordinates changed their barriers by about 20% of their mean, and lowered 5 by over 0.1 eV. In a small cell, VASP's HSE06 repeated 172 sums of the two relaxation energies to 0.3% of their mean in the wider gaps, and to 0.5% in the narrower. In one more it ended in another electronic state, and was 55% higher. A barrier that rests on an extended curve is rough. Searching 61 defects again, with three times the random moves, found a lower state at 7 of their 183 stable charges (4%).", "definitions": "Q is the mass-weighted distance along the straight line from the higher charge's minimum (x = 0) to the lower's (x = 1). A charge's relaxation energy is its energy at the other's structure above its own minimum. Its phonon energy is from the cell's curvature along Q about that minimum, and its Huang–Rhys factor counts the phonons in its relaxation. A barrier on the curves is the least classical energy at which the two states meet, with the carrier at its band's edge. Tunnelling or a crossing off the line can make a real activation energy far lower, and a repulsive centre's field adds to it. Marcus's is (released − λ)²/4λ, for the mean relaxation energy λ, where the two are within twofold. A capture is inverted if it releases more than the final charge's relaxation energy. Light's energies are vertical ones, between the level and that band's edge. They're given where they lie in the gap and both charges keep the carrier on the defect, and don't show that it glows. A width is at half height, for a Gaussian. It takes one vibration along the line for all those in the cell, and so is narrower than they would give wherever soft and stiff ones both take part. A cross-section is for direct capture by many phonons alone, into one final structure, and is the coefficient over √(3kT/m), with the density-of-states mass. It leaves out capture through excited or hydrogen-like states, other vibrations, Auger capture and light, so a real one can be far larger. The carrier is taken to be in its band, though many oxides trap holes by themselves. A host's atom between the sites, with an empty site beside it, has sometimes just swung aside by about 1 Å, with its bonds whole. A small v is a vacancy.", "notes_with_values_in_HSE06_unless_they_name_another_method": ["Some of these results are doubtful; see the notes after them."], "band_gap_eV": {"HSE06": 8.11, "DD-r²SCAN": 10.15, "HISS": 9.45, "r²SCAN": 7.15}, "level_above_valence_band_eV": {"HSE06": 6.05, "DD-r²SCAN": 7.05, "HISS": 6.68, "r²SCAN": 5.24}, "distance_between_the_minima_u½Å": {"HSE06": 1.38, "DD-r²SCAN": 1.39, "HISS": 1.38, "r²SCAN": 1.33}, "longest_move_of_an_atom_Å": {"HSE06": 0.13, "DD-r²SCAN": 0.14, "HISS": 0.14, "r²SCAN": 0.12}, "part_of_each_relaxation_energy_from_ions_beyond_the_cell_eV": 0.39, "states": [{"charge": -2, "net_spin_μB": 0, "structure_in_HSE06": "One O lies 0.87 Å from a 6-fold site of Al, with 1 C at 1.19 Å, 6 O at 2.23 to 2.72 Å, 1 Ge at 2.63 Å and 2 Al at 2.66 to 2.87 Å. One C lies on a 4-fold site of O, with 1 O at 1.19 Å, 1 Ge at 1.94 Å and 2 Al at 2.02 to 2.16 Å. One Ge lies on a 6-fold site of Al, with 5 O at 1.76 to 2.30 Å and 1 C at 1.94 Å.", "relaxation_energy_eV": {"HSE06": 1.3, "DD-r²SCAN": 1.42, "HISS": 1.43, "r²SCAN": 1.21}, "phonon_energy_meV": {"HSE06": 63, "DD-r²SCAN": 67, "HISS": 67, "r²SCAN": 62}, "Huang_Rhys_factor": {"HSE06": 18.0, "DD-r²SCAN": 19.0, "HISS": 19.0, "r²SCAN": 17.0}}, {"charge": -3, "net_spin_μB": 1, "structure_in_HSE06": "One O lies 0.96 Å from a 6-fold site of Al, with 1 C at 1.26 Å, 6 O at 2.27 to 2.79 Å, 4 Al at 2.60 to 2.91 Å and 1 Ge at 2.62 Å. One C lies on a 4-fold site of O, with 1 O at 1.26 Å, 1 Ge at 1.91 Å and 2 Al at 1.92 to 1.99 Å. One Ge lies on a 6-fold site of Al, with 4 O at 1.77 to 2.15 Å and 1 C at 1.91 Å. Only an atom's twelve nearest neighbours are counted, and others may be as near as the last.", "relaxation_energy_eV": {"HSE06": 1.31, "DD-r²SCAN": 1.42, "HISS": 1.43, "r²SCAN": 1.24}, "phonon_energy_meV": {"HSE06": 64, "DD-r²SCAN": 67, "HISS": 68, "r²SCAN": 63}, "Huang_Rhys_factor": {"HSE06": 18.0, "DD-r²SCAN": 19.0, "HISS": 19.0, "r²SCAN": 17.0}}], "electron_capture": {"reaction": "C_Al–Ge_Al(-2) + e⁻ → C_Al–Ge_Al(-3)", "centre": "repulsive", "energy_released_eV": {"HSE06": 2.07, "DD-r²SCAN": 3.1, "HISS": 2.77, "r²SCAN": 1.91}, "barrier_on_the_curves_eV": {"r²SCAN": 0.09}, "Marcus's_barrier_eV": {"HSE06": 0.11, "DD-r²SCAN": 0.5, "HISS": 0.32, "r²SCAN": 0.1}, "emitted_light_eV": {"HSE06": 0.76, "DD-r²SCAN": 1.69, "HISS": 1.34, "r²SCAN": 0.67}, "its_width_at_0_K_eV": {"DD-r²SCAN": 0.78, "HISS": 0.78}, "absorbed_light_that_frees_the_carrier_eV": {"HSE06": 3.37, "DD-r²SCAN": 4.52, "HISS": 4.2, "r²SCAN": 3.11}, "direct_multiphonon_cross_section_at_300_K_cm²": {"HSE06": 2.3e-20, "DD-r²SCAN": 3.2e-23, "HISS": 6.3e-22, "r²SCAN": 3.2e-20}, "its_range_among_the_hybrids_in_decades": 2.9, "in_HSE06": {"coupling_eV_per_u½Å": 0.02, "coupling_taken_at": "C_Al–Ge_Al(-3)", "Sommerfeld_factor_at_300_K": 0.00023, "coefficient_at_300_K_cm³_per_s": 4.4e-13, "cross_section_cm²": {"150 K": 1.5e-21, "450 K": 9.7e-20}, "its_activation_energy_near_300_K_eV": 0.09}}, "hole_capture": {"reaction": "C_Al–Ge_Al(-3) + h⁺ → C_Al–Ge_Al(-2)", "centre": "attractive", "energy_released_eV": {"HSE06": 6.05, "DD-r²SCAN": 7.05, "HISS": 6.68, "r²SCAN": 5.24}, "barrier_on_the_curves_eV": {"HSE06": "over 2.5", "DD-r²SCAN": "over 2.5", "HISS": "over 2.5", "r²SCAN": "over 2.5"}, "Marcus's_barrier_eV": {"HSE06": "over 2.5", "DD-r²SCAN": "over 2.5", "HISS": "over 2.5", "r²SCAN": "over 2.5"}, "emitted_light_eV": {"HSE06": 4.75, "DD-r²SCAN": 5.63, "HISS": 5.25, "r²SCAN": 4.04}, "its_width_at_0_K_eV": {"HSE06": 0.74, "DD-r²SCAN": 0.78, "HISS": 0.78, "r²SCAN": 0.71}, "absorbed_light_that_frees_the_carrier_eV": {"HSE06": 7.36, "DD-r²SCAN": 8.46, "HISS": 8.1, "r²SCAN": 6.48}, "doubts_on_the_cross_section": "In HSE06 the capture releases over three times its relaxation energy, where one vibration gives far too little, and other routes usually take over. An attractive centre often captures much faster through its hydrogen-like states.", "direct_multiphonon_cross_section_at_300_K_cm²": {"HSE06": "under 1e-24", "DD-r²SCAN": "under 1e-24", "HISS": "under 1e-24", "r²SCAN": "under 1e-24"}, "in_HSE06": {"coupling_eV_per_u½Å": 0.004, "coupling_taken_at": "C_Al–Ge_Al(-2)", "Sommerfeld_factor_at_300_K": 46.0}}, "agreement_between_methods": {"the_level_lies": {"in the gap's upper half": "HSE06, DD-r²SCAN, HISS and r²SCAN"}, "the_lower_barrier_on_the_curves_is": {"the electron's": "HSE06, DD-r²SCAN, HISS and r²SCAN"}, "the_electron's_capture_is": {"inverted": "HSE06, DD-r²SCAN, HISS and r²SCAN"}, "the_hole's_capture_is": {"inverted": "HSE06, DD-r²SCAN, HISS and r²SCAN"}, "range_of_λ_among_the_hybrids_as_percent_of_its_mean": 9}, "atoms_in_HSE06": {"orbital_that_takes_the_carrier": "By Löwdin's projections at x = 0.5 and one k-point, which can make like atoms differ, it has 37% on O1 (mostly p), 36% on C1 (mostly p) and 7% on Al2 (mostly p), and 0% on the half of the atoms that is furthest from the defect.", "bonds_and_near_distances_that_change_most_Å_from_-2_to_-3": ["Al2–C1 2.164 → 1.988", "Al1–C1 2.019 → 1.922", "O1–C1 1.193 → 1.263", "Al1–O9 1.998 → 2.066", "O3–Ge1 1.860 → 1.921", "O4–Ge1 1.910 → 1.967"], "columns": "atom | place at x = 0, in Å from the defect's middle | move to x = 1, in Å | moments at x = 0 and 1, in μB | Bader charges likewise", "nearest_atoms": ["O1 | 0.10 -1.10 0.48 | 0.01 0.00 0.11 | 0.00 0.44 | -1.06 -1.07", "C1 | -0.42 -0.02 0.45 | -0.01 0.07 0.11 | 0.00 0.27 | -0.04 -0.60", "Ge1 | 0.32 1.12 -0.93 | 0.00 -0.05 0.07 | 0.00 0.02 | 2.20 2.09", "O2 | 1.14 -0.15 -1.84 | 0.01 -0.01 0.01 | 0.00 0.00 | -1.54 -1.55", "O3 | 1.19 2.62 -1.59 | 0.01 -0.01 0.00 | 0.00 0.00 | -1.58 -1.59", "O4 | -1.41 1.42 -1.68 | -0.02 0.02 -0.01 | 0.00 0.01 | -1.61 -1.63", "Al1 | -2.15 -0.09 1.49 | 0.01 0.00 -0.07 | 0.00 0.05 | 2.55 2.54", "O5 | 1.79 1.30 0.61 | 0.08 0.03 -0.01 | 0.00 0.02 | -1.64 -1.66", "Al2 | 0.28 1.37 1.95 | -0.03 -0.03 -0.04 | 0.00 0.07 | 2.57 2.55", "O6 | -0.81 -3.13 0.57 | -0.01 -0.03 0.00 | 0.00 0.01 | -1.68 -1.69", "O7 | 2.27 -1.61 0.60 | 0.05 -0.01 -0.02 | 0.00 0.02 | -1.68 -1.69", "O8 | -0.47 2.59 0.66 | -0.02 0.06 0.00 | 0.00 0.01 | -1.67 -1.68", "O9 | -1.37 1.19 2.80 | -0.02 0.02 0.03 | 0.00 0.00 | -1.74 -1.74"]}, "curves_in_HSE06": {"columns": "x | Q in u½Å | the cell's energy in eV above its own minimum, of C_Al–Ge_Al(-2) | of C_Al–Ge_Al(-3). Brackets mark a point that the curve leaves out, as one charge's electrons are changing their state there or before it, and a dash one that wasn't obtained.", "points": ["-1.65 | -2.28 | 2.607 | –", "-1.22 | -1.68 | 1.406 | (4.357)", "-0.80 | -1.11 | 0.605 | 2.945", "-0.39 | -0.54 | 0.143 | 1.764", "0.00 | 0.00 | 0.000 | 0.914", "0.25 | 0.35 | 0.057 | 0.516", "0.50 | 0.69 | 0.228 | 0.230", "0.75 | 1.04 | 0.511 | 0.058", "1.00 | 1.38 | 0.905 | 0.000", "1.39 | 1.92 | 1.741 | 0.143", "1.80 | 2.48 | 2.904 | 0.606", "2.21 | 3.05 | 4.370 | 1.408", "2.63 | 3.63 | 6.201 | 2.612"]}, "host_crystal": {"primitive_cell_Å": ["-4.7596 0.0000 0.0000", "2.3798 -4.1219 0.0000", "-2.3798 1.3740 4.3321"], "supercell_matrix": [[-2, -3, -1], [0, 2, -1], [3, 0, -1]], "nearest_image_Å": 12.7, "means_over_directions_in_r²SCAN": {"optical_permittivity": 3.1, "static_permittivity": 10.1, "mean_longitudinal_optical_phonon_meV": 108}, "masses_of_one_band_and_valley_in_HSE06": {"electron": {"density_of_states": 0.38, "harmonic_mean": 0.38}, "hole": {"density_of_states": 2.1, "harmonic_mean": 0.9}}}, "notes_on_the_results": {"notes_with_values_in_HSE06_unless_they_name_another_method": ["At the other charge's structure C_Al–Ge_Al(-2) has a lower electronic state than the one whose values are given: by 0.06 eV in DD-r²SCAN (net spin 0 μB).", "The search for starts, in HSE06 or r²SCAN, met a state well under its own lowest C_Al–Ge_Al(-3), at this charge or another, in which the host had rearranged further or another defect had formed. That state wasn't taken as a start."]}, "run_times": ["HSE06 relaxation and search for lower electronic states in our DFT code, 3 runs (190 atoms): 27 to 37 s each on one H100.", "HSE06 in our DFT code: both charges' relaxations, the points of both curves, and the searches for lower electronic states (190 atoms): 167 s on one H100.", "HSE06 relaxation of the perfect supercell, and band edges in the primitive cell, in our DFT code (190 atoms): 22 s on one H200.", "HSE06 electron–phonon couplings with the band edges in our DFT code (190 atoms): 110 s on one H100.", "DD-r²SCAN in our DFT code: both charges' relaxations, the points of both curves, and the searches for lower electronic states (190 atoms): 250 s on one H100.", "DD-r²SCAN relaxation of the perfect supercell, and band edges in the primitive cell, in our DFT code (190 atoms): 14 s on one H200.", "HISS in our DFT code: both charges' relaxations, the points of both curves, and the searches for lower electronic states (190 atoms): 274 s on one H100.", "HISS relaxation of the perfect supercell, and band edges in the primitive cell, in our DFT code (190 atoms): 28 s on one H200.", "r²SCAN in our DFT code: both charges' relaxations, the points of both curves, and the searches for lower electronic states (190 atoms): 1,122 s on 32 vCPUs (Intel Xeon Platinum 8488C).", "r²SCAN relaxation of the perfect supercell, and band edges in the primitive cell, in our DFT code (190 atoms): 12 s on 32 vCPUs (AMD EPYC)."]}